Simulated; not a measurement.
{"formula": "Li2SrPH", "space_group": "Cmcm", "property": "spin–orbit splittings at the band edges", "method": {"name": "r²SCAN with spin–orbit coupling", "program": "dft", "known_error": "In our tests on 11 semiconductors with no atom heavier than tellurium, r²SCAN's split-off energies were typically 5% under the measured ones (in Carrier and Wei, arXiv:cond-mat/0403409), while its gaps are usually too narrow, and its spin splittings have had only one test against measurement (Sakano et al., arXiv:1205.3005)."}, "notes": ["The bands, and so the gap, were made self-consistent with spin–orbit coupling, with no atom moved.", "The crystal has an inversion, which with time reversal keeps every level twofold, so no band's spins are split.", "Coordinates of k are in the reciprocal axes of the conventional cell.", "The remaining notes are on the crystal's structure and ground state.", "The gap in r²SCAN is typically 20 to 30% too narrow, by our tests."], "structure": {"cell": {"a": 4.125, "b": 10.953, "c": 7.186}, "sites": [["Li", "8f", 0, 0.1699, 0.0634], ["Sr", "4c", 0, 0.4362, 0.25], ["P", "4c", 0, 0.7172, 0.25], ["H", "4a", 0, 0, 0]], "relaxed_in": "r²SCAN", "starting_structure": "a calculated one from the Alexandria database"}, "values": {"r²SCAN_gap_without_the_coupling_eV": 1.83, "r²SCAN_gap_with_the_coupling_eV": 1.82, "valence_top_at": "zone-boundary point k = (0, 1, 0)", "conduction_bottom_at": "near k = (0.4, 0, 0)", "valence_spin_splitting_meV": 0, "valence_spin_splitting_coefficient_α_eV_Å": 0, "conduction_spin_splitting_meV": 0, "conduction_spin_splitting_coefficient_α_eV_Å": 0}, "ground_state": {"method": "r²SCAN", "program": "dft", "energy_above_hull_meV_per_atom": 11, "magnetic_order": "none"}, "notes_on_the_results": {"notes": ["Without the coupling, neither edge is a threefold level that lies clear of the other bands, so no split-off energy is given."]}, "run_times": {"this_property": ["r²SCAN+SOC single point with band energies (10 atoms, 72 k-points, with a search for the band edges over many further k-points): 8 s on 16 vCPUs (Intel Xeon)."]}}